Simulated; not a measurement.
{"formula": "Ta2Pt9Al", "space_group": "P4/mmm", "property": "relaxed structure and formation energy", "method": {"name": "r²SCAN", "program": "our DFT code", "known_error": "On alloys and other crystals with few anions or none in our tests, it missed measured formation enthalpies by 0.05 eV per atom and volumes by 1.5% on average. Its competing phases and elements may have used any of our builds. Put on one zero, their energies agreed within 0.13 meV per atom in nine of ten, but about one magnetic run in fifty ended in another state."}, "notes": ["A learned potential took the relaxation's first steps, and DFT finished it. No distortion of lower symmetry was looked for, except any that an order of spins or orbitals brings, so the crystal may be unstable against one.", "The values with spin–orbit coupling rest on a further run, with no atom moved. All the others leave it out. In our tests on six compounds, our DFT code and VASP differed by 0.01 eV per atom on average in the coupling's effect on the formation energy.", "The hull is built from a list of measured and predicted phases of these elements, in the same method. Most of those were relaxed by a learned potential and then loosely by DFT, which in a few left the potential's cell as it was.", "In our tests the cohesive energies of 22 transition metals missed by 0.4 eV per atom on average, and a compound carries its elements' errors in proportion.", "The states at the Fermi level are averaged over about 0.1 eV.", "A label such as Pt1 counts that element's sites, in the structure's order.", "The formation energy is relative to bcc Ta, fcc Pt and fcc Al.", "Our list of phases has no other structure of this formula, so none was compared."], "structure": {"cell": {"a": 3.946, "c": 11.853}, "sites": [["Ta", "2g", 0, 0, 0.327], ["Pt", "1c", 0.5, 0.5, 0], ["Pt", "2e", 0, 0.5, 0.5], ["Pt", "2h", 0.5, 0.5, 0.3341], ["Pt", "4i", 0, 0.5, 0.1675], ["Al", "1a", 0, 0, 0]], "relaxed_in": "r²SCAN", "before_relaxation": {"source": "a calculated one from the Alexandria database", "space_group": "P4/mmm", "cell": {"a": 3.978, "c": 11.921}, "sites": [["Ta", "2g", 0, 0, 0.3273], ["Pt", "1c", 0.5, 0.5, 0], ["Pt", "2e", 0, 0.5, 0.5], ["Pt", "2h", 0.5, 0.5, 0.3339], ["Pt", "4i", 0, 0.5, 0.1677], ["Al", "1a", 0, 0, 0]]}}, "values": {"formation_energy_eV_per_atom": -0.709, "energy_above_hull_meV_per_atom": 57, "cohesive_energy_eV_per_atom": 6.59, "band_gap_eV": 0.0, "states_at_fermi_level_per_eV_per_atom": 0.54, "unenhanced_sommerfeld_coefficient_mJ_per_K2_per_mol_of_atoms": 1.27, "density_g_per_cm3": 19.3, "volume_Å3_per_atom": 15.38, "magnetic_order": "none", "formation_energy_with_spin_orbit_eV_per_atom": -0.69, "band_gap_with_spin_orbit_eV": 0.0, "dimensions_of_bonding": 3, "is_polar": false, "nearest_neighbours_Å": {"Ta–Pt": 2.73, "Pt–Al": 2.79, "Pt–Pt": 2.79}, "neighbours": {"Ta": "12 Pt (4 at 2.73, 4 at 2.79 and 4 at 2.85 Å) [cuboctahedron]", "Pt1": "4 Al at 2.79 Å and 8 Pt at 2.80 Å [cuboctahedron]", "Pt2": "8 Pt at 2.79 Å and 4 Ta at 2.85 Å [cuboctahedron]", "Pt3": "8 Pt at 2.79 Å and 4 Ta at 2.79 Å [cuboctahedron]", "Pt4": "2 Ta at 2.73 Å, 8 Pt (6 at 2.79 and 2 at 2.80 Å) and 2 Al at 2.80 Å [cuboctahedron]", "Al": "12 Pt (4 at 2.79 and 8 at 2.80 Å) [cuboctahedron]"}, "shortest_distances_of_other_pairs_Å": {"Ta–Al": 3.88, "Ta–Ta": 3.95, "Al–Al": 3.95}, "lowest_mixture_of_other_formulas": [{"formula": "TaPt3", "space_group": "P2_1/m", "share_of_atoms": 0.5, "formation_energy_eV_per_atom": -0.769, "structure_is_from": "the Materials Project"}, {"formula": "TaPt9Al2", "space_group": "P4/mmm", "share_of_atoms": 0.5, "formation_energy_eV_per_atom": -0.763, "structure_is_by_analogy": true}], "energy_above_that_mixture_meV_per_atom": 57}, "notes_on_the_results": {"notes": ["No lower state came from starting with parallel or opposed spins."]}, "run_times": {"relaxation_and_ground_state": ["The learned potential PET-MAD, first guess at the structure, which DFT may not use (12 atoms): 11 s on 4 vCPUs (AMD EPYC).", "Our DFT code, r²SCAN single point, 10 runs (12 atoms): from 12 s (196 k-points, light settings) to 40 s (243 k-points, spin-polarised, light settings) on 4 vCPUs (Intel Xeon), summing to 4.0 min.", "Our DFT code, r²SCAN single point, 4 runs (24 atoms, spin-polarised, light settings): from 10 s (100 k-points) to 36 s (128 k-points) on 16 vCPUs, summing to 86 s.", "Our DFT code, r²SCAN relaxation (12 atoms, 196 k-points, 5 steps): 10 s on 16 vCPUs (AMD EPYC).", "Our DFT code, r²SCAN single point with band energies (12 atoms, 256 k-points, bands at 126 k-points): 8 s on 16 vCPUs (AMD EPYC).", "Our DFT code, r²SCAN single point with density of states (12 atoms, 128 k-points, 1,024-point k-mesh for the density of states): 8 s on 16 vCPUs (AMD EPYC).", "Our DFT code, r²SCAN+SOC single point with density of states (12 atoms, 128 k-points, 1,024-point k-mesh for the density of states): 28 s on 16 vCPUs (Intel Xeon).", "Together these used 54 vCPU-minutes."]}}